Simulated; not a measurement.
{"formula": "Na3Np2PuSe6", "space_group": "C2/m", "property": "band gap", "method": {"name": "HSE06, without phonons or spin–orbit coupling", "program": "dft", "known_error": "We have no test on such magnets, and in our tests on four magnetic dioxides of actinides HSE06 missed the measured gap by 0.3 eV on average."}, "notes": ["The least direct gap is taken within one spin.", "Spin–orbit coupling, which is left out, splits a partly filled f shell, and may change this gap markedly.", "Coordinates of k are in the reciprocal axes of the conventional cell.", "The remaining notes are on the crystal's structure and ground state.", "A partly filled 5f shell has several states in r²SCAN, and a calculation can end in one that is up to 0.1 eV per atom above the lowest, with another gap and another ranking of the magnetic orders.", "The ground state's moments on neptunium and plutonium are the spins alone, without the orbital moments that spin–orbit coupling brings. The real moments on neptunium and plutonium, and their order, may be quite different, or they may vanish.", "r²SCAN puts the filled 5f levels of neptunium and plutonium too high and the empty ones too low, so the real gap may be much wider than r²SCAN's.", "r²SCAN+rVV10 can choose the wrong magnetic order, or give one to a crystal that really has none."], "caution": "Some of these results are doubtful; see the notes after them.", "values": {"band_gap_eV": 1.5, "gap_type": "indirect", "valence_top_at": "Γ", "conduction_bottom_at": "zone-boundary point k = (0.5, 0.5, −0.5)", "least_direct_gap_eV": 1.68, "least_direct_gap_at": "zone-boundary point k = (0, 1, 0)", "band_gap_with_spin_orbit_eV": null}, "structure": {"cell": {"a": 7.334, "b": 12.683, "c": 7.259, "beta": 109.71}, "sites": [["Na", "2a", 0, 0, 0], ["Na", "4g", 0, 0.333, 0], ["Np", "4h", 0, 0.1665, 0.5], ["Pu", "2d", 0, 0.5, 0.5], ["Se", "4i", 0.2462, 0, 0.7381], ["Se", "8j", 0.2453, 0.3336, 0.7375]], "relaxed_in": "r²SCAN+rVV10", "starting_structure": "a calculated one from the Alexandria database"}, "ground_state": {"method": "r²SCAN+rVV10", "program": "dft", "energy_above_hull_meV_per_atom": 0, "band_gap_eV": 0.63, "band_gap_with_spin_orbit_eV": 0.54, "magnetic_order": "ferromagnetic", "kind_of_order_is_decided_in_this_method": false}, "notes_on_the_results": {"notes": ["Both edges belong to the majority spin.", "HSE06's state is the lower of two that were found with the d or f orbitals filled differently, by 2 meV per atom.", "HSE06 with spin–orbit coupling isn't set up here for magnets. The change that the coupling makes in r²SCAN+rVV10 would leave a gap of 1.41 eV, but what it does to this partly filled shell there needn't hold in HSE06.", "The remaining notes are on the crystal's structure and ground state.", "The magnetic order is undecided, since the lowest states are too close to rank with confidence."]}, "run_times": {"this_property": ["HSE06 single point with band energies, 2 runs (12 atoms, 3×3×3 k-mesh, bands at 10 k-points, spin-polarised): 23 to 35 min each on 16 vCPUs (AMD EPYC).", "PBEsol+U single point, 2 runs (12 atoms, 8 k-points, spin-polarised): 30 s to 2.3 min each on 4 vCPUs (Intel Xeon).", "PBEsol+U search for the lowest filling of the orbitals (12 atoms, 8 k-points, spin-polarised, light settings): 8.4 min on 4 vCPUs (Intel Xeon).", "Together these used 16 vCPU-hours."]}}